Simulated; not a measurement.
{"material": "β-Al₀.₂₅Ga₁.₇₅O₃/β-Al₀.₂₅In₀.₂₅Ga₁.₅O₃ on β-Ga₂O₃(−201)", "family": "junctions of β-Ga₂O₃'s alloys", "design": {"substrate": "beta-Ga2O3", "face": "-201", "first": "beta-Al0.25Ga1.75O3", "second": "beta-Al0.25In0.25Ga1.5O3"}, "junction": "β-Al₀.₂₅Ga₁.₇₅O₃/β-Al₀.₂₅In₀.₂₅Ga₁.₅O₃ on β-Ga₂O₃(−201)", "structure": "β-gallia", "substrate": "β-Ga₂O₃", "face": "(−201)", "method": {"program": "dft", "version": "0.2.0 for most permittivities and relaxations of superlattices", "settings": "PAW at 520 eV. Each layer is relaxed in r²SCAN as a strained bulk crystal. Its band edges are those of a dielectric-dependent hybrid, which is PBE0 with its share of exact exchange set once to the inverse of the layer's electronic permittivity in r²SCAN. r²SCAN adds the shifts from a finer k-mesh and from spin–orbit coupling. The potentials at the atoms of an r²SCAN superlattice line up the two layers, whose middles are held while the interfaces relax, and the barriers are the mean of its two interfaces'."}, "check_against_measurements": {"summary": "The barrier for electrons was compared with 10 measured junctions of β-(Al,Ga)₂O₃ on β-Ga₂O₃ (Bhuiyan et al., 2020, 2021 and 2023; Wakabayashi et al., 2018), each a valence offset from photoemission plus measured gaps, with up to 52% Al, which was rounded to eighths. Its mean error was 0.07 eV in a value and 0.12 eV in a change between two junctions, but nine of the ten come from one laboratory and are uncertain by 0.15 to 0.2 eV, and four are on (100), which isn't offered here since its calculated value depends by up to 0.2 eV on where the alloy's cell is cut. The barrier for holes, on which the type of alignment rests, failed its check, and the face's effect, alloys with In or more Al, other substrates and the gaps are unchecked.", "properties": {"barrier for electrons": {"bar": "met", "least_change_taken_as_resolved": "0.2 eV"}}, "failed": {"barrier for holes": "an error in a change of 0.133 eV, against a bar of 0.06 and 0.125 for predicting no change"}}, "warnings": "An alloy is one small ordered cell, the interfaces are undoped, and the atoms don't vibrate. Whether a layer could be grown, or would relax its strain, separate or take another structure, is untested.", "definitions": "The barrier for electrons is the second layer's conduction edge less the first's, and that for holes is the first's valence edge less the second's. Of the four methods, the last is the result, and the only one that the check against measurements speaks of. The substrate only sets the lattice in the plane. Strain is positive under tension, against a lattice that in an alloy is interpolated linearly between calculated ones.", "barriers_from_the_first_layer_into_the_second_eV": {"r²SCAN": {"electrons": -0.071, "holes": -0.093}, "HSE06": {"electrons": -0.086, "holes": -0.096}, "dielectric-dependent hybrid": {"electrons": -0.091, "holes": -0.104}, "that hybrid with spin–orbit coupling": {"electrons": -0.091, "holes": -0.104}}, "calculated_alignment": "between straddling and staggered, as one barrier is under 0.1 eV", "layers": [{"material": "β-Al₀.₂₅Ga₁.₇₅O₃", "is_an_ordered_model_of_an_alloy": true, "strains_along_the_cell_vectors_in_the_plane_percent": [0.47, 0.53], "principal_strains_in_the_plane_percent": [0.47, 0.53], "strain_along_the_growth_percent": -0.39, "mean_bonds_A": {"Al–O": 1.949, "Ga–O": 1.999, "Ga–O in tetrahedra": 1.846}, "electronic_permittivity_r2scan": 3.67, "share_of_exact_exchange": 0.272, "orbitals_of_the_edges_r2scan": {"valence": {"O 2p": 0.984, "Ga 3d": 0.011}, "conduction": {"O 2s": 0.313, "O 2p": 0.026, "Al 3s": 0.04, "Ga 4s": 0.609, "Ga 4p": 0.011}}, "gap_eV": {"r²SCAN": 3.155, "HSE06": 4.294, "dielectric-dependent hybrid": 5.246, "that hybrid with spin–orbit coupling": 5.247}, "structure_before_relaxing_A": {"symbols": ["O", "O", "O", "O", "O", "O", "O", "O", "O", "O", "O", "O", "Al", "Ga", "Ga", "Ga", "Ga", "Ga", "Ga", "Ga"], "cell": [[14.736743, 0.0, 0.0], [0.0, 3.039, 0.0], [3.402257, 0.0, 4.657351]], "positions": [[3.287746, 0.0, 1.010645], [10.656118, 1.5195, 1.010645], [13.053677, 0.0, 1.024617], [5.685306, 1.5195, 1.024617], [8.211023, 0.0, 1.234198], [15.579395, 1.5195, 1.234198], [9.927978, 0.0, 3.423153], [2.559606, 1.5195, 3.423153], [5.085323, 0.0, 3.632734], [12.453695, 1.5195, 3.632734], [14.851254, 0.0, 3.646706], [7.482883, 1.5195, 3.646706], [5.030906, 0.0, 0.027944], [12.399278, 1.5195, 0.027944], [13.108094, 0.0, 4.629407], [5.739723, 1.5195, 4.629407], [14.720306, 0.0, 1.79308], [7.351934, 1.5195, 1.79308], [3.418695, 0.0, 2.864271], [10.787067, 1.5195, 2.864271]]}, "structure_after_relaxing_A": {"symbols": ["O", "O", "O", "O", "O", "O", "O", "O", "O", "O", "O", "O", "Al", "Ga", "Ga", "Ga", "Ga", "Ga", "Ga", "Ga"], "cell": [[14.736743, 0.0, 0.0], [0.0, 3.039, 0.0], [3.432962, 0.0, 4.652883]], "positions": [[3.368711, 0.0, 0.991434], [10.654506, 1.5195, 1.024085], [13.08203, 0.0, 1.016661], [5.683119, 1.5195, 0.95898], [8.193188, -0.0, 1.232656], [15.615507, 1.5195, 1.220274], [9.892253, -0.0, 3.465422], [2.59702, 1.5195, 3.422], [5.134823, 0.0, 3.61963], [12.437249, 1.5195, 3.636368], [14.863628, -0.0, 3.646356], [7.541167, 1.5195, 3.656634], [5.032664, 0.0, 0.010195], [12.402279, 1.5195, 0.020639], [13.109894, -0.0, 4.644942], [5.801501, 1.5195, 4.635885], [14.74413, 0.0, 1.785835], [7.320147, 1.5195, 1.794078], [3.464988, 0.0, 2.856293], [10.758251, 1.5195, 2.89046]]}}, {"material": "β-Al₀.₂₅In₀.₂₅Ga₁.₅O₃", "is_an_ordered_model_of_an_alloy": true, "strains_along_the_cell_vectors_in_the_plane_percent": [-1.28, -1.01], "principal_strains_in_the_plane_percent": [-1.28, -1.01], "strain_along_the_growth_percent": 1.0, "mean_bonds_A": {"In–O": 2.131, "Al–O": 1.944, "Ga–O": 2.0, "Ga–O in tetrahedra": 1.842}, "electronic_permittivity_r2scan": 3.69, "share_of_exact_exchange": 0.271, "orbitals_of_the_edges_r2scan": {"valence": {"O 2p": 0.982, "Ga 4p": 0.007, "Ga 3d": 0.006}, "conduction": {"O 2s": 0.305, "O 2p": 0.037, "In 5s": 0.121, "Al 3s": 0.037, "Ga 4s": 0.483, "Ga 4p": 0.015}}, "gap_eV": {"r²SCAN": 2.991, "HSE06": 4.112, "dielectric-dependent hybrid": 5.05, "that hybrid with spin–orbit coupling": 5.051}, "structure_before_relaxing_A": {"symbols": ["O", "O", "O", "O", "O", "O", "O", "O", "O", "O", "O", "O", "In", "Al", "Ga", "Ga", "Ga", "Ga", "Ga", "Ga"], "cell": [[14.736743, 0.0, 0.0], [0.0, 3.039, 0.0], [3.472032, 0.0, 4.743483]], "positions": [[3.302887, 0.0, 1.029336], [10.671259, 1.5195, 1.029336], [13.069028, 0.0, 1.043566], [5.700656, 1.5195, 1.043566], [8.229513, 0.0, 1.257023], [15.597885, 1.5195, 1.257023], [9.979262, 0.0, 3.48646], [2.61089, 1.5195, 3.48646], [5.139747, 0.0, 3.699917], [12.508119, 1.5195, 3.699917], [14.905888, 0.0, 3.714148], [7.537516, 1.5195, 3.714148], [5.031325, 0.0, 0.028461], [12.399697, 1.5195, 0.028461], [13.17745, 0.0, 4.715023], [5.809078, 1.5195, 4.715023], [14.747169, 0.0, 1.826241], [7.378797, 1.5195, 1.826241], [3.461606, 0.0, 2.917242], [10.829978, 1.5195, 2.917242]]}, "structure_after_relaxing_A": {"symbols": ["O", "O", "O", "O", "O", "O", "O", "O", "O", "O", "O", "O", "In", "Al", "Ga", "Ga", "Ga", "Ga", "Ga", "Ga"], "cell": [[14.736743, 0.0, 0.0], [0.0, 3.039, 0.0], [3.438951, 0.0, 4.758218]], "positions": [[3.142966, 0.0, 1.082797], [10.761556, 1.5195, 0.967357], [13.022119, 0.0, 0.982938], [5.770887, 1.5195, 1.218774], [8.31709, 0.0, 1.245027], [15.487959, 1.5195, 1.294077], [10.131412, 0.0, 3.400973], [2.50077, 1.5195, 3.550565], [4.975106, 0.0, 3.77176], [12.589579, 1.5195, 3.683745], [14.933724, 0.0, 3.734277], [7.403017, 1.5195, 3.688176], [5.056869, 0.0, 0.00844], [12.40517, 1.5195, -0.012486], [13.216237, 0.0, 4.727963], [5.628501, 1.5195, 4.768727], [14.64054, 0.0, 1.871549], [7.462175, 1.5195, 1.839308], [3.332753, 0.0, 2.942652], [10.978513, 1.5195, 2.815558]]}}], "superlattice": {"thicknesses_A": {"β-Al₀.₂₅Ga₁.₇₅O₃": 14.0, "β-Al₀.₂₅In₀.₂₅Ga₁.₅O₃": 14.3}, "atoms_held": [1, 4, 7, 10, 13, 16, 19, 22, 25, 28, 31, 34, 37, 40, 43, 46, 49, 52, 55, 58, 61, 64, 67, 70, 73, 76, 79, 82, 85, 88, 91, 94, 97, 100, 103, 106, 109, 112, 115, 118], "structure_before_relaxing_A": {"symbols": ["O", "O", "O", "O", "O", "O", "O", "O", "O", "O", "O", "O", "O", "O", "O", "O", "O", "O", "O", "O", "O", "O", "O", "O", "O", "O", "O", "O", "O", "O", "O", "O", "O", "O", "O", "O", "Al", "Al", "Al", "Ga", "Ga", "Ga", "Ga", "Ga", "Ga", "Ga", "Ga", "Ga", "Ga", "Ga", "Ga", "Ga", "Ga", "Ga", "Ga", "Ga", "Ga", "Ga", "Ga", "Ga", "O", "O", "O", "O", "O", "O", "O", "O", "O", "O", "O", "O", "O", "O", "O", "O", "O", "O", "O", "O", "O", "O", "O", "O", "O", "O", "O", "O", "O", "O", "O", "O", "O", "O", "O", "O", "In", "In", "In", "Al", "Al", "Al", "Ga", "Ga", "Ga", "Ga", "Ga", "Ga", "Ga", "Ga", "Ga", "Ga", "Ga", "Ga", "Ga", "Ga", "Ga", "Ga", "Ga", "Ga"], "cell": [[14.736743, 0.0, 0.0], [0.0, 3.039, 0.0], [5.878996, 0.0, 28.233303]], "positions": [[3.368711, 0.0, 0.991434], [6.801673, 0.0, 5.644317], [10.234635, 0.0, 10.2972], [10.654506, 1.5195, 1.024085], [14.087468, 1.5195, 5.676968], [2.783687, 1.5195, 10.329851], [13.08203, 0.0, 1.016661], [1.778249, 0.0, 5.669544], [5.211211, 0.0, 10.322427], [5.683119, 1.5195, 0.95898], [9.116081, 1.5195, 5.611863], [12.549043, 1.5195, 10.264746], [8.193188, 0.0, 1.232656], [11.62615, 0.0, 5.885539], [15.059112, 0.0, 10.538422], [0.878764, 1.5195, 1.220274], [4.311726, 1.5195, 5.873157], [7.744688, 1.5195, 10.52604], [9.892253, 0.0, 3.465422], [13.325215, 0.0, 8.118305], [16.758177, 0.0, 12.771188], [2.59702, 1.5195, 3.422], [6.029982, 1.5195, 8.074883], [9.462944, 1.5195, 12.727766], [5.134823, 0.0, 3.61963], [8.567785, 0.0, 8.272513], [12.000747, 0.0, 12.925396], [12.437249, 1.5195, 3.636368], [15.870211, 1.5195, 8.289251], [4.56643, 1.5195, 12.942134], [14.863628, 0.0, 3.646356], [3.559847, 0.0, 8.299239], [6.992809, 0.0, 12.952122], [7.541167, 1.5195, 3.656634], [10.974129, 1.5195, 8.309517], [14.407091, 1.5195, 12.9624], [5.032664, 0.0, 0.010195], [8.465626, 0.0, 4.663078], [11.898588, 0.0, 9.315961], [12.402279, 1.5195, 0.020639], [1.098498, 1.5195, 4.673522], [4.53146, 1.5195, 9.326405], [13.109894, 0.0, 4.644942], [16.542856, 0.0, 9.297825], [5.239075, 0.0, 13.950708], [5.801501, 1.5195, 4.635885], [9.234463, 1.5195, 9.288768], [12.667425, 1.5195, 13.941651], [14.74413, 0.0, 1.785835], [3.440349, 0.0, 6.438718], [6.873311, 0.0, 11.091601], [7.320147, 1.5195, 1.794078], [10.753109, 1.5195, 6.446961], [14.186071, 1.5195, 11.099844], [3.464988, 0.0, 2.856293], [6.89795, 0.0, 7.509176], [10.330912, 0.0, 12.162059], [10.758251, 1.5195, 2.89046], [14.191213, 1.5195, 7.543343], [2.887432, 1.5195, 12.196226], [13.441852, 0.0, 15.041446], [16.880803, 0.0, 19.799664], [5.583011, 0.0, 24.557882], [6.323699, 1.5195, 14.926006], [9.76265, 1.5195, 19.684224], [13.201601, 1.5195, 24.442442], [8.584262, 0.0, 14.941587], [12.023213, 0.0, 19.699805], [15.462164, 0.0, 24.458023], [16.069773, 1.5195, 15.177423], [4.771981, 1.5195, 19.935641], [8.210932, 1.5195, 24.693859], [3.879233, 0.0, 15.203676], [7.318184, 0.0, 19.961894], [10.757135, 0.0, 24.720112], [11.050102, 1.5195, 15.252726], [14.489053, 1.5195, 20.010944], [17.928004, 1.5195, 24.769162], [5.693555, 0.0, 17.359622], [9.132506, 0.0, 22.11784], [12.571457, 0.0, 26.876058], [12.799656, 1.5195, 17.509214], [16.238607, 1.5195, 22.267432], [19.677558, 1.5195, 27.02565], [15.273992, 0.0, 17.730409], [18.712943, 0.0, 22.488627], [7.415151, 0.0, 27.246845], [8.151722, 1.5195, 17.642394], [11.590673, 1.5195, 22.400612], [15.029624, 1.5195, 27.15883], [10.495867, 0.0, 17.692926], [13.934818, 0.0, 22.451144], [17.373769, 0.0, 27.209362], [17.701903, 1.5195, 17.646825], [6.404111, 1.5195, 22.405043], [9.843062, 1.5195, 27.163261], [15.355755, 0.0, 13.967089], [4.057963, 0.0, 18.725307], [7.496914, 0.0, 23.483525], [7.967313, 1.5195, 13.946163], [11.406264, 1.5195, 18.704381], [14.845215, 1.5195, 23.462599], [8.77838, 0.0, 18.686612], [12.217331, 0.0, 23.44483], [15.656282, 0.0, 28.203048], [15.927387, 1.5195, 18.727376], [19.366338, 1.5195, 23.485594], [2.18955, 1.5195, 0.010509], [10.202683, 0.0, 15.830198], [13.641634, 0.0, 20.588416], [17.080585, 0.0, 25.346634], [17.761061, 1.5195, 15.797957], [6.463269, 1.5195, 20.556175], [9.90222, 1.5195, 25.314393], [13.631639, 0.0, 16.901301], [17.07059, 0.0, 21.659519], [5.772798, 0.0, 26.417737], [6.540656, 1.5195, 16.774207], [9.979607, 1.5195, 21.532425], [13.418558, 1.5195, 26.290643]]}, "structure_after_relaxing_A": {"symbols": ["O", "O", "O", "O", "O", "O", "O", "O", "O", "O", "O", "O", "O", "O", "O", "O", "O", "O", "O", "O", "O", "O", "O", "O", "O", "O", "O", "O", "O", "O", "O", "O", "O", "O", "O", "O", "Al", "Al", "Al", "Ga", "Ga", "Ga", "Ga", "Ga", "Ga", "Ga", "Ga", "Ga", "Ga", "Ga", "Ga", "Ga", "Ga", "Ga", "Ga", "Ga", "Ga", "Ga", "Ga", "Ga", "O", "O", "O", "O", "O", "O", "O", "O", "O", "O", "O", "O", "O", "O", "O", "O", "O", "O", "O", "O", "O", "O", "O", "O", "O", "O", "O", "O", "O", "O", "O", "O", "O", "O", "O", "O", "In", "In", "In", "Al", "Al", "Al", "Ga", "Ga", "Ga", "Ga", "Ga", "Ga", "Ga", "Ga", "Ga", "Ga", "Ga", "Ga", "Ga", "Ga", "Ga", "Ga", "Ga", "Ga"], "cell": [[14.736743, 0.0, 0.0], [0.0, 3.039, 0.0], [5.878996, 0.0, 28.233303]], "positions": [[3.374672, 0.0, 0.95154], [6.801673, 0.0, 5.644317], [10.218017, 0.0, 10.306047], [10.633876, 1.5195, 1.010235], [14.087468, 1.5195, 5.676968], [2.805347, 1.5195, 10.285097], [13.058981, 0.0, 1.005085], [1.778249, 0.0, 5.669544], [5.202625, 0.0, 10.340293], [5.706796, 1.5195, 0.924776], [9.116081, 1.5195, 5.611863], [12.527015, 1.5195, 10.244952], [8.193882, 0.0, 1.210731], [11.62615, 0.0, 5.885539], [15.071765, 0.0, 10.564963], [0.876919, 1.5195, 1.218962], [4.311726, 1.5195, 5.873157], [7.731459, 1.5195, 10.512666], [9.887021, 0.0, 3.459655], [13.325215, 0.0, 8.118305], [16.994617, 0.0, 12.690397], [2.599743, 1.5195, 3.413564], [6.029982, 1.5195, 8.074883], [9.391711, 1.5195, 12.750735], [5.124161, 0.0, 3.606646], [8.567785, 0.0, 8.272513], [11.880374, 0.0, 12.989624], [12.426123, 1.5195, 3.635938], [15.870211, 1.5195, 8.289251], [4.72355, 1.5195, 12.93877], [14.857962, 0.0, 3.63916], [3.559847, 0.0, 8.299239], [7.095488, 0.0, 12.961922], [7.53716, 1.5195, 3.649179], [10.974129, 1.5195, 8.309517], [14.211479, 1.5195, 12.914996], [5.054385, 0.0, -0.019912], [8.465626, 0.0, 4.663078], [11.881548, 0.0, 9.30377], [12.375759, 1.5195, -0.002237], [1.098498, 1.5195, 4.673522], [4.538863, 1.5195, 9.300434], [13.109109, 0.0, 4.633067], [16.542856, 0.0, 9.297825], [5.357899, 0.0, 13.962181], [5.792136, 1.5195, 4.619304], [9.234463, 1.5195, 9.288768], [12.507631, 1.5195, 14.018197], [14.730956, 0.0, 1.765528], [3.440349, 0.0, 6.438718], [6.875718, 0.0, 11.10941], [7.330005, 1.5195, 1.782218], [10.753109, 1.5195, 6.446961], [14.155285, 1.5195, 11.0589], [3.454132, 0.0, 2.820736], [6.89795, 0.0, 7.509176], [10.252275, 0.0, 12.17619], [10.751939, 1.5195, 2.87456], [14.191213, 1.5195, 7.543343], [3.092798, 1.5195, 12.11591], [13.43984, 0.0, 15.078389], [16.880803, 0.0, 19.799664], [5.598588, 0.0, 24.548225], [6.351613, 1.5195, 14.944345], [9.76265, 1.5195, 19.684224], [13.182107, 1.5195, 24.491057], [8.6124, 0.0, 14.948822], [12.023213, 0.0, 19.699805], [15.46884, 0.0, 24.438855], [16.057758, 1.5195, 15.186973], [4.771981, 1.5195, 19.935641], [8.235703, 1.5195, 24.714578], [3.889177, 0.0, 15.234002], [7.318184, 0.0, 19.961894], [10.748165, 0.0, 24.699169], [11.052247, 1.5195, 15.261286], [14.489053, 1.5195, 20.010944], [17.938623, 1.5195, 24.781303], [5.704066, 0.0, 17.373347], [9.132506, 0.0, 22.11784], [12.3518, 0.0, 26.966863], [12.800548, 1.5195, 17.519003], [16.238607, 1.5195, 22.267432], [19.742402, 1.5195, 26.997712], [15.285049, 0.0, 17.739821], [18.712943, 0.0, 22.488627], [7.521729, 0.0, 27.195354], [8.167429, 1.5195, 17.643184], [11.590673, 1.5195, 22.400612], [14.88347, 1.5195, 27.168435], [10.503179, 0.0, 17.702408], [13.934818, 0.0, 22.451144], [17.270465, 0.0, 27.200155], [17.701286, 1.5195, 17.652534], [6.404111, 1.5195, 22.405043], [10.021424, 1.5195, 27.209569], [15.329396, 0.0, 13.97943], [4.057963, 0.0, 18.725307], [7.513203, 0.0, 23.494501], [7.998652, 1.5195, 13.968072], [11.406264, 1.5195, 18.704381], [14.842424, 1.5195, 23.483831], [8.780889, 0.0, 18.699109], [12.217331, 0.0, 23.44483], [15.546024, 0.0, 28.198614], [15.936181, 1.5195, 18.740355], [19.366338, 1.5195, 23.485594], [2.345295, 1.5195, -0.068418], [10.21546, 0.0, 15.852659], [13.641634, 0.0, 20.588416], [17.073984, 0.0, 25.329423], [17.751876, 1.5195, 15.803942], [6.463269, 1.5195, 20.556175], [9.933501, 1.5195, 25.350431], [13.642203, 0.0, 16.932763], [17.07059, 0.0, 21.659519], [5.845997, 0.0, 26.402288], [6.548662, 1.5195, 16.794738], [9.979607, 1.5195, 21.532425], [13.229158, 1.5195, 26.372268]]}}, "run_times": ["r²SCAN relaxation of a strained layer in the DFT code (20 atoms): 32 s on 16 vCPUs (AMD EPYC).", "r²SCAN bands and permittivity of a strained layer in the DFT code (20 atoms): 239 s on 16 vCPUs (AMD EPYC).", "r²SCAN, HSE06, dielectric-dependent hybrid and spin–orbit levels of a strained layer in the DFT code (20 atoms): 39 s on 16 vCPUs (AMD EPYC).", "r²SCAN relaxation of a strained layer in the DFT code (20 atoms): 108 s on 16 vCPUs (Intel Xeon).", "r²SCAN bands and permittivity of a strained layer in the DFT code (20 atoms): 97 s on 16 vCPUs (Intel Xeon).", "r²SCAN, HSE06, dielectric-dependent hybrid and spin–orbit levels of a strained layer in the DFT code (20 atoms): 80 s on 16 vCPUs (Intel Xeon).", "r²SCAN relaxation of the superlattice (120 atoms): 67 s on 16 vCPUs (AMD EPYC)."]}